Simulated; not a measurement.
{"formula": "Tl3CeBi2Se6", "space_group": "C2/m", "property": "Bader charges", "method": {"name": "r²SCAN+rVV10, with Bader's analysis of the density", "program": "our DFT code", "known_error": "In our tests on over 100 crystals, our DFT code's and VASP's mean charges of an element differed by 0.01 e in the median, and by about 0.3 e at most, in perchlorates, where our DFT code's match a calculation with all the electrons."}, "notes": ["A Bader charge is not an oxidation state: in a salt it's usually smaller, and in an alloy it also counts how the atoms share the space.", "Our own script averages the atoms' charges, and gives any maximum of the density on a bond between two like atoms of a non-metal or metalloid to those atoms.", "The values leave out spin–orbit coupling.", "The remaining notes are on the crystal's structure and ground state.", "r²SCAN leaves the 4f electron of trivalent Ce at the Fermi level, which can make an insulator a metal. A partly filled 4f shell has several states in r²SCAN, and a calculation can end in one that is up to 0.1 eV per atom above the lowest.", "Beside the open 4f shell of trivalent Ce, Eu or Yb, the gap in r²SCAN+rVV10 usually opens at the 4f levels, and was 4 to 8 times too narrow in our tests on five oxides.", "With spin–orbit coupling a gap in r²SCAN+rVV10 is usually too narrow, so it needn't be nearer the real one than the gap without.", "r²SCAN+rVV10 can choose the wrong magnetic order, or give one to a crystal that really has none."], "caution": "The crystal's structure or ground state is in some doubt; see the notes after the results.", "values": {"mean_charges_e": {"Tl": 0.55, "Ce": 1.79, "Bi": 1.15, "Se": -0.96}, "mean_basin_volumes_Å3": {"Tl": 30.8, "Ce": 21.6, "Bi": 24.0, "Se": 33.0}}, "structure": {"cell": {"a": 7.411, "b": 12.83, "c": 7.966, "beta": 108.08}, "sites": [["Tl", "2a", 0, 0, 0], ["Tl", "4g", 0, 0.3346, 0], ["Ce", "2d", 0, 0.5, 0.5], ["Bi", "4h", 0, 0.1664, 0.5], ["Se", "4i", 0.2351, 0, 0.7146], ["Se", "8j", 0.2408, 0.3319, 0.7175]], "relaxed_in": "r²SCAN+rVV10", "starting_structure": "a calculated one from the Alexandria database"}, "ground_state": {"method": "r²SCAN+rVV10", "program": "our DFT code", "energy_above_hull_meV_per_atom": 2, "magnetic_order": "ferromagnetic", "kind_of_order_is_decided_in_this_method": false}, "notes_on_the_results": {"notes": ["The remaining notes are on the crystal's structure and ground state.", "The magnetic order is undecided, since the lowest states are too close to rank with confidence. The spins lie 7.4 Å or more apart and hardly couple, so they would be paramagnetic at all but the lowest temperatures."]}, "run_times": {"this_property": ["Our DFT code, r²SCAN+rVV10 single point with Bader charges (12 atoms, 108 k-points, spin-polarised): 2.6 min on 16 vCPUs (Intel Xeon)."]}}